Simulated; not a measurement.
{"formula": "Pd4AuIn3", "space_group": "P4/mmm", "property": "orbital make-up of the electronic states", "method": {"name": "r²SCAN, with Löwdin's projections of the states", "program": "our DFT code", "known_error": "In our tests on 61 crystals, our DFT code and VASP agreed within 0.05 eV on a centre and 1 point on a share nine times in ten, but another choice of orbitals often changes a share by 10 to 60% of itself, and typically moves a centre by 0.1 eV, or by 0.3 for an early metal's d and 0.7 for a metal's p."}, "notes": ["Our DFT code projects the states on free atoms' orbitals, made orthogonal by Löwdin's method, and our own script averages over energy, so counts and shares are approximate.", "A shell's centre is the mean energy of the middle 80% of its filled states, over all its element's atoms, and its marks are the means around their 10% and 90% points. Its count includes its share of the bonds, so a formally empty shell has one too.", "Energies are from the Fermi level, and states are counted down to −12 eV, or −17 for In 5s and In 5p. A shell may have gaps between its marks, so its centre is a mean and needn't be a level. Weight in a distant band can pull a mark far out, and the centre too.", "Densities of states are of both spins, and are converged to about 5%, except beside narrow peaks and in dips. Those at the Fermi level are averaged over about 0.1 eV, so beside a steep edge they take in its tail.", "The rest of the states lies in shells that aren't named, such as most elements' outer s, or in no orbital, as between the atoms. Most metals' empty p shells aren't projected on, so their neighbours' counts and shares take in part of that weight.", "These states are calculated without spin–orbit coupling, which would split Au 5d and In 5p."], "values": {"filled_shells": {"Pd 4d": {"electrons_per_atom": 9.4, "centre_eV": -3.13, "lower_mark_eV": -5.0, "upper_mark_eV": -1.7}, "Au 5d": {"electrons_per_atom": 9.7, "centre_eV": -4.4, "lower_mark_eV": -5.5, "upper_mark_eV": -2.2}, "In 5s": {"electrons_per_atom": 1.0, "centre_eV": -6.64, "lower_mark_eV": -8.9, "upper_mark_eV": -2.1}, "In 5p": {"electrons_per_atom": 2.1, "centre_eV": -3.9, "lower_mark_eV": -7.4, "upper_mark_eV": -0.6}}, "states_at_the_fermi_level_per_eV_per_atom": 0.35, "mean_states_per_eV_per_atom_in_ranges_from_the_fermi_level": {"−1.5 to 0 eV": 0.35, "−0.3 to 0 eV": 0.36, "0 to 0.3 eV": 0.34, "0 to 1.5 eV": 0.3}, "shares_at_the_fermi_level_percent": {"In 5p": 40, "Pd 4d": 35, "In 5s": 8, "Au 5d": 4, "the rest": 14}, "states_at_the_fermi_level_per_eV_per_atom_of_its_element": {"Pd 4d": 0.25, "Au 5d": 0.11, "In 5s": 0.073, "In 5p": 0.37}}, "structure": {"cell": {"a": 4.516, "c": 6.685}, "sites": [["Pd", "4i", 0, 0.5, 0.2563], ["Au", "1a", 0, 0, 0], ["In", "1b", 0, 0, 0.5], ["In", "1c", 0.5, 0.5, 0], ["In", "1d", 0.5, 0.5, 0.5]], "relaxed_in": "r²SCAN", "starting_structure": "a calculated one from the Alexandria database"}, "ground_state": {"method": "r²SCAN", "program": "our DFT code", "energy_above_hull_meV_per_atom": 16, "magnetic_order": "none"}, "notes_on_the_results": {"notes": ["Within 1.5 eV of the Fermi level the density of states, per eV and atom and averaged over about 0.1 eV, is highest (0.45) at −0.70 eV. Within 1.5 eV of the Fermi level it is lowest (0.22) at the upper end of that range.", "The remaining notes are on the crystal's structure and ground state.", "The crystal's relaxation began in space group Pmma with 16 atoms in the primitive cell, and ended within 0.03 Å of the higher symmetry of space group P4/mmm."]}, "run_times": {"this_property": ["Our DFT code, r²SCAN single point with density of states (8 atoms, 384 k-points, 2,250-point k-mesh for the density of states): 20 s on 16 vCPUs (Intel Xeon)."]}}